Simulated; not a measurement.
{"title": "The binding of Cu–Cu pairs in Ru", "host": {"structure": "hexagonal close-packed", "space_group": "P6_3/mmc (194)", "sites_in_the_supercell": 96, "its_shortest_side_Å": 10.8}, "method": "Plane-wave PAW DFT in VASP 6.6.1, at 0 K and with no zero-point energy, in one periodic supercell of the ideal crystal. The learned potential PET-MAD proposed starts, and r²SCAN relaxed them. PBEsol and RPBE are single points on those structures, scaled to each one's own volume, and might themselves prefer others. All three share r²SCAN's corrections for a denser k-mesh and for elastic images. Relaxations were at a fixed lattice, at 420 eV on a 3×3×2 shifted mesh. The pairs' began shaken, and any symmetry that they nearly ended with was then made exact. The guests' values are from final single points at 500 eV, on a 4×4×4 shifted mesh, with Gaussian smearing of 0.2 eV extrapolated to none. The denser mesh is 6×6×6 shifted, with r²SCAN's density held, so VASP warns of its stress and forces, which aren't used. The ratios of the host's axes are r²SCAN's in our DFT code, another code. The potential relaxed 20 placings of the pair, and r²SCAN 4 of those: the nearest few, and the potential's lowest. So a lower form, or a bound one further apart, can have been missed. No run with a guest had spin.", "definitions": "A binding energy is the total energy of the two lone guests' cells, less that of the pair's cell and the perfect one, so it's positive where they attract. It's corrected for each cell's elastic energy with its periodic images, by point dipoles in an anisotropic continuum, from r²SCAN's stresses and stiffness in all three methods. Each guest is on the site that r²SCAN found lowest for it alone, of those listed as tried, and may shift in a pair. Only the lowest place of each sort is given, and another, such as a second kind of void, can lie within 0.03 eV. The host lacks only the atoms that the guests replace. No further vacancy, antisite or third guest takes part, and nothing precipitates, though any of those may lie far lower. Spins are collinear, with no spin–orbit coupling. A relaxation volume is that by which the free crystal would swell, and a moment is that in the atom's own sphere. A guest's neighbours are the host's atoms up to 0.35 Å beyond its nearest. A lone guest's offset of under 0.1 Å from its site may only be left from a shaken start.", "lab_check": "Pairs of two substitutional guests narrowly missed one of our marks against measurements. For five first-neighbour pairs of In in Cu and Ag, measured by perturbed angular correlation (tabulated by Baumvol et al., Phys. Rev. B 22, 5115), r²SCAN's mean error is 0.032 eV, or 29% of their mean binding, where the mark was 30%. But its mean error in their differences is 78% of the mean difference, where the mark was 70%. The sign is right in those five, and in five of six others of In in Ag (measured by Sternik and Królas). The sixth, In–Mn, attracts in the lab, while r²SCAN finds next to no binding. No other host, and no non-metal guest, was checked.", "known_errors": "The cell's size is probably the largest error. Going from 108 to 256 atoms moved r²SCAN's binding energy of the closest pair by 0.004 eV (2%) for Al–Al in Cu and 0.005 (10%) for Cu–Cu in Al, but by 0.08 (48%) for Ti–O in Al, whose greatest fell by 0.06 (60%). So one of under about 0.1 eV may be the cell's, even where the methods agree. Relaxing at the coarser settings can leave 0.02 eV, which is 20% of a weak binding of 0.1 eV. In five cases, denser meshes moved r²SCAN's by up to 0.024 eV (at most 14% of a case's largest), and the other two methods', with the shared correction, by up to 0.04 (at most 42%). In two, a higher cutoff with harder datasets moved them by up to 0.008 eV (5%). Those tests moved a lone guest's relaxation volume by up to 1.3 Å³ (20%). A harder search with the same potential, from another seed, found no lower pair in 6 of 6 cases. All these tests were in Al or Cu, but for one of the self-consistent mesh in Mo. Halving the smearing moves a binding energy by 0.005 eV on average (5% of a weak one), and by up to 0.025. No second code has repeated these values.", "host's_volume_per_atom_Å³": {"r²SCAN": 13.56, "PBEsol": 13.33, "RPBE": 13.97}, "lone_guests_in_r²SCAN": {"Cu": {"site": "in place of Ru", "neighbours_Å": "6 Ru at 2.65, 6 Ru at 2.71", "off_its_site_Å": 0.0, "Bader_charge": 0.06, "relaxation_volume_Å³": -1.2, "principal_elastic_dipoles_eV": [-2.9, -2.9, -1.6]}}, "pairs": [{"distance_Å": 2.63, "binding_energy_eV": {"r²SCAN": 0.226, "PBEsol": 0.231, "RPBE": 0.217}, "of_which_the_corrections_eV": {"for_images": 0.003, "to_the_densest_mesh": -0.033}, "r²SCAN": {"their_sites'_distance_Å": 2.65, "shared_neighbours": 4, "change_in_relaxation_volume_Å³": -0.1, "host's_largest_move_Å": 0.02, "first Cu": {"neighbours_Å": "2 Ru at 2.64, 1 Ru at 2.65, 2 Ru at 2.66, 2 Ru at 2.70, 2 Ru at 2.71, 2 Ru at 2.72", "off_its_site_Å": 0.01, "Bader_charge": 0.06}, "second Cu": {"neighbours_Å": "2 Ru at 2.64, 1 Ru at 2.65, 2 Ru at 2.66, 2 Ru at 2.70, 2 Ru at 2.71, 2 Ru at 2.72", "off_its_site_Å": 0.01, "Bader_charge": 0.06}}}, {"distance_Å": 2.69, "binding_energy_eV": {"r²SCAN": 0.199, "PBEsol": 0.208, "RPBE": 0.198}, "of_which_the_corrections_eV": {"for_images": 0.002, "to_the_densest_mesh": -0.018}, "r²SCAN": {"their_sites'_distance_Å": 2.71, "shared_neighbours": 4, "change_in_relaxation_volume_Å³": 0.0, "host's_largest_move_Å": 0.03, "first Cu": {"neighbours_Å": "4 Ru at 2.65, 2 Ru at 2.66, 3 Ru at 2.71, 1 Ru at 2.72, 1 Ru at 2.75", "off_its_site_Å": 0.01, "Bader_charge": 0.05}, "second Cu": {"neighbours_Å": "4 Ru at 2.65, 2 Ru at 2.66, 3 Ru at 2.71, 1 Ru at 2.72, 1 Ru at 2.75", "off_its_site_Å": 0.01, "Bader_charge": 0.05}}}, {"distance_Å": 3.78, "binding_energy_eV": {"r²SCAN": 0.016, "PBEsol": 0.014, "RPBE": 0.01}, "of_which_the_corrections_eV": {"for_images": 0.002, "to_the_densest_mesh": -0.001}, "r²SCAN": {"their_sites'_distance_Å": 3.79, "shared_neighbours": 4, "change_in_relaxation_volume_Å³": -0.1, "host's_largest_move_Å": 0.02, "first Cu": {"neighbours_Å": "2 Ru at 2.64, 4 Ru at 2.65, 4 Ru at 2.71, 2 Ru at 2.72", "off_its_site_Å": 0.0, "Bader_charge": 0.05}, "second Cu": {"neighbours_Å": "2 Ru at 2.64, 4 Ru at 2.65, 4 Ru at 2.71, 2 Ru at 2.72", "off_its_site_Å": 0.0, "Bader_charge": 0.05}}}, {"distance_Å": 4.31, "binding_energy_eV": {"r²SCAN": 0.021, "PBEsol": 0.013, "RPBE": 0.004}, "of_which_the_corrections_eV": {"for_images": 0.001, "to_the_densest_mesh": -0.004}, "r²SCAN": {"their_sites'_distance_Å": 4.27, "shared_neighbours": 3, "change_in_relaxation_volume_Å³": -0.1, "host's_largest_move_Å": 0.05, "first Cu": {"neighbours_Å": "3 Ru at 2.63, 3 Ru at 2.64, 6 Ru at 2.72", "off_its_site_Å": 0.02, "Bader_charge": 0.06}, "second Cu": {"neighbours_Å": "3 Ru at 2.63, 3 Ru at 2.64, 6 Ru at 2.72", "off_its_site_Å": 0.02, "Bader_charge": 0.06}}}], "greatest_binding_energy_of_these_eV": {"r²SCAN": 0.226, "PBEsol": 0.231, "RPBE": 0.217}, "the_methods'_agreement": {"the_closest_form": "attracts in r²SCAN, PBEsol and RPBE", "each_method's_lowest_form": "attracts in r²SCAN, PBEsol and RPBE", "methods_that_prefer_another_form_than_r²SCAN's_by_over_0.02_eV": "none"}, "pairing_constant": {"about": "The number of pairs over the product of the lone guests' numbers, all three counted per host atom, in a dilute solution at equilibrium. It's summed over the listed forms that bind, each by its number of orientations, and has no vibrational or magnetic entropy, so it's good only to an order of magnitude at best. It's less sure where a lone guest rattles on its site, as F does in Cu, whose 24 orientations could as well count as one. The guests may not move fast enough to reach it.", "log10_at_100_°C": {"r²SCAN": 3.7, "PBEsol": 3.8, "RPBE": 3.6}, "log10_at_400_°C": {"r²SCAN": 2.4, "PBEsol": 2.4, "RPBE": 2.3}}, "atoms_near_r²SCAN's_lowest_pair_Å": "Cu 0.00 0.00 0.00; Cu 1.35 -0.78 -2.12; Ru -0.01 1.56 -2.14; Ru 1.36 -2.34 0.02; Ru 2.70 -0.01 0.02; Ru -1.35 -0.77 -2.14; Ru 1.34 -0.77 2.16; Ru 0.01 -0.01 -4.27; Ru 0.00 1.56 2.16; Ru 1.36 -2.34 -4.27; Ru 2.70 -0.01 -4.27; Ru -1.35 -0.77 2.16; Ru 1.35 2.35 0.00; Ru 2.71 1.57 -2.12; Ru -1.36 -2.35 0.00; Ru 0.00 -3.13 -2.12; Ru -1.36 2.35 0.01; Ru 2.71 -3.13 -2.13; Ru 4.07 -0.78 -2.13; Ru -2.72 0.00 0.01", "run_times": ["a reference's energy against its size, by r²SCAN in VASP (2 atoms): 155 s on 32 vCPUs (AMD EPYC).", "a reference's energy against its size, by PBEsol in VASP (2 atoms): 89 s on 32 vCPUs (AMD EPYC).", "a reference's energy against its size, by RPBE in VASP (2 atoms): 108 s on 32 vCPUs (AMD EPYC).", "a relaxation by r²SCAN at the quick settings, in VASP, 6 runs (96 atoms): 1,445 to 18,441 s each on 32 vCPUs (AMD EPYC).", "the strained host, for its stiffness, by r²SCAN in VASP, 6 runs (2 atoms): 556 to 1,048 s each on 32 vCPUs (AMD EPYC).", "tests of the perfect cell for a distortion and a moment, by r²SCAN in VASP (96 atoms): 9,716 s on 32 vCPUs (AMD EPYC).", "a single point by r²SCAN at the final settings, and on a denser mesh with its density held, in VASP, 6 runs (96 atoms): 3,997 to 21,958 s each on 32 vCPUs (AMD EPYC, Intel Xeon).", "a search with the learned potential PET-MAD, 2 runs: 57 to 95 s each on 8 vCPUs (AMD EPYC).", "a single point by PBEsol at the final settings, in VASP, 6 runs (96 atoms): 826 to 3,746 s each on 32 vCPUs (AMD EPYC, Intel Xeon).", "a single point by RPBE at the final settings, in VASP, 6 runs (96 atoms): 623 to 5,214 s each on 32 vCPUs (AMD EPYC, Intel Xeon)."]}